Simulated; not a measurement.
{"series": "Loss of a proton from Cr(III) with 1 × 1-hydroxyethane-1,1-diphosphonate, at a net charge of q", "what_changes": "the net charge q, by protons", "about": "These values are gathered from the members' own records, and the series may have further members that aren't given here. A pair of members is compared in the methods that have both. The methods disagree on it if two put it in opposite orders, each by more than any stated margin, and it's otherwise too close to tell if one is within that margin. Signs are counted likewise. A percentage is null where the mean size is within the margin. Agreement between methods doesn't show that they're right.", "quantities": [{"quantity": "pKa, with 12 outer waters", "methods_and_checks": ["Single points in def2-TZVPD and SMD water, with any CCSD(T) in a local approximation (DLPNO) and near its basis limit, on B3LYP-D4's structures and vibrations of the lowest forms that a learned potential proposed, at 25 °C. Any CCSD(T) has ωB97M-V's outer waters. All methods share their arrangements, which scatter by about 6 kJ/mol a solute, so small differences between members may be chance. Against 183 pKa values of complexes and oxoacids that were measured, or follow from measured constants, ωB97M-V's values with 12 outer waters were 1.6 powers of ten off on average (26% of their mean size), with a mean error of −0.3. The other methods' average misses were: PBE0-D3(BJ) 2.2, r²SCAN-D4 2.6, CCSD(T) 2.1 (on 81). Between like-charged cases that differ only in the ion or the ligand, the 1548 changes were off by 55% of their measured mean size, and 90% of the 1221 of a power of ten or more had the right sign. Within one oxidation state, the 563 changes were off by 80% of their measured mean size, and 85% of the 362 of a power of ten or more had the right sign. The check of ωB97M-V, whose marks were 2 powers of ten, 50% and 85%, was missed. "], "members": [{"member": "q = +2", "note": "[Cr(C₂H₇O₇P₂)(H₂O)₅]²⁺ ⇌ [Cr(C₂H₆O₇P₂)(H₂O)₄]⁺ + H₂O + H⁺.", "ωB97M-V": -2.7, "PBE0-D3(BJ)": -2.8, "r²SCAN-D4": -2.5}, {"member": "q = +1", "note": "[Cr(C₂H₆O₇P₂)(H₂O)₄]⁺ ⇌ [Cr(C₂H₅O₇P₂)(H₂O)₄] + H⁺.", "ωB97M-V": 4.5, "PBE0-D3(BJ)": 4.4, "r²SCAN-D4": 2.8}, {"member": "q = 0", "note": "[Cr(C₂H₅O₇P₂)(H₂O)₄] ⇌ [Cr(C₂H₄O₇P₂)(H₂O)₄]⁻ + H⁺.", "ωB97M-V": 1.6, "PBE0-D3(BJ)": -1.2, "r²SCAN-D4": -0.7}], "agreement": {"margin": 0.5, "all methods": {"on_each_member's_sign": {"agree": 2, "disagree": 1}, "on_each_pair's_order": {"agree": 3, "disagree": 0}}, "PBE0-D3(BJ) against ωB97M-V": {"on_each_member's_sign": {"agree": 2, "disagree": 1}, "on_each_pair's_order": {"agree": 3, "disagree": 0}, "mean_difference": -1.0, "mean_absolute_difference_as_percent_of_the_mean_size": 34.1, "mean_absolute_difference_in_changes_between_members_as_percent_of_their_mean_size": 37.5}, "r²SCAN-D4 against ωB97M-V": {"on_each_member's_sign": {"agree": 2, "disagree": 1}, "on_each_pair's_order": {"agree": 3, "disagree": 0}, "mean_difference": -1.27, "mean_absolute_difference_as_percent_of_the_mean_size": 47.7, "mean_absolute_difference_in_changes_between_members_as_percent_of_their_mean_size": 34.7}}}, {"quantity": "pKa, with no outer waters", "methods_and_checks": ["Single points in def2-TZVPD and SMD water, with any CCSD(T) in a local approximation (DLPNO) and near its basis limit, on B3LYP-D4's structures and vibrations of the lowest forms that a learned potential proposed, at 25 °C. Each species' form was chosen by ωB97M-V, allowing for outer waters, and so needn't be its lowest without them, or in another method. Against 184 pKa values of complexes and oxoacids that were measured, or follow from measured constants, ωB97M-V's values with no outer waters were 3.7 powers of ten off on average (61% of their mean size), with a mean error of −1.6. The other methods' average misses were: PBE0-D3(BJ) 3.7, r²SCAN-D4 3.6, LC-ωPBE-D3(BJ) 3.8, CCSD(T) 4.3 (on 98). Between like-charged cases that differ only in the ion or the ligand, the 1583 changes were off by 91% of their measured mean size, and 87% of the 1256 of a power of ten or more had the right sign. Within one oxidation state, the 564 changes were off by 118% of their measured mean size, and 85% of the 363 of a power of ten or more had the right sign. The check of ωB97M-V, whose marks were 2 powers of ten, 50% and 85%, was missed. "], "members": [{"member": "q = +2", "note": "[Cr(C₂H₇O₇P₂)(H₂O)₅]²⁺ ⇌ [Cr(C₂H₆O₇P₂)(H₂O)₄]⁺ + H₂O + H⁺.", "ωB97M-V": -10.2, "PBE0-D3(BJ)": -6.6, "r²SCAN-D4": -7.8, "LC-ωPBE-D3(BJ)": -7.8}, {"member": "q = +1", "note": "[Cr(C₂H₆O₇P₂)(H₂O)₄]⁺ ⇌ [Cr(C₂H₅O₇P₂)(H₂O)₄] + H⁺.", "ωB97M-V": -1.1, "PBE0-D3(BJ)": 1.9, "r²SCAN-D4": -0.9, "LC-ωPBE-D3(BJ)": 2.6}, {"member": "q = 0", "note": "[Cr(C₂H₅O₇P₂)(H₂O)₄] ⇌ [Cr(C₂H₅O₇P₂)(OH)(H₂O)₃]⁻ + H⁺.", "ωB97M-V": 3.1, "PBE0-D3(BJ)": 4.9, "r²SCAN-D4": 4.1, "LC-ωPBE-D3(BJ)": 4.6}], "agreement": {"margin": 0.5, "all methods": {"on_each_member's_sign": {"agree": 2, "disagree": 1}, "on_each_pair's_order": {"agree": 3, "disagree": 0}}, "PBE0-D3(BJ) against ωB97M-V": {"on_each_member's_sign": {"agree": 2, "disagree": 1}, "on_each_pair's_order": {"agree": 3, "disagree": 0}, "mean_difference": 2.8, "mean_absolute_difference_as_percent_of_the_mean_size": 58.3, "mean_absolute_difference_in_changes_between_members_as_percent_of_their_mean_size": 13.5}, "r²SCAN-D4 against ωB97M-V": {"on_each_member's_sign": {"agree": 3, "disagree": 0}, "on_each_pair's_order": {"agree": 3, "disagree": 0}, "mean_difference": 1.2, "mean_absolute_difference_as_percent_of_the_mean_size": 25.0, "mean_absolute_difference_in_changes_between_members_as_percent_of_their_mean_size": 16.5}, "LC-ωPBE-D3(BJ) against ωB97M-V": {"on_each_member's_sign": {"agree": 2, "disagree": 1}, "on_each_pair's_order": {"agree": 3, "disagree": 0}, "mean_difference": 2.53, "mean_absolute_difference_as_percent_of_the_mean_size": 52.8, "mean_absolute_difference_in_changes_between_members_as_percent_of_their_mean_size": 16.5}}}]}